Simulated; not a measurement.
{"formula": "Ca2Al3Si4", "space_group": "Cmc2_1", "property": "relaxed structure and formation energy", "method": {"name": "r²SCAN", "program": "dft", "known_error": "On alloys and other crystals with few anions or none in our tests, it missed measured formation enthalpies by 0.05 eV per atom and volumes by 1.5% on average. Its competing phases and elements may have used one too. Put on one zero, their energies agreed within 0.13 meV per atom in nine of ten, but about one magnetic run in fifty ended in another state."}, "notes": ["The hull is built from a list of measured and predicted phases of these elements, in the same method. Most of those were relaxed by a learned potential and then loosely by DFT, which in a few left the potential's cell as it was.", "The states at the Fermi level are averaged over about 0.1 eV.", "A label such as Ca1 counts that element's sites, in the structure's order.", "The formation energy is relative to fcc Ca, fcc Al and diamond Si."], "structure": {"cell": {"a": 5.743, "b": 14.795, "c": 7.904}, "sites": [["Ca", "4a", 0, 0.1386, 0], ["Ca", "4a", 0, 0.352, 0.1853], ["Al", "4a", 0, 0.0701, 0.592], ["Al", "4a", 0, 0.2556, 0.5592], ["Al", "4a", 0, 0.4462, 0.5367], ["Si", "8b", 0.2155, 0.3119, 0.8295], ["Si", "8b", 0.2327, 0.0244, 0.3105]], "relaxed_in": "r²SCAN", "before_relaxation": {"source": "a measured one from the Crystallography Open Database", "space_group": "Cmc2_1", "cell": {"a": 5.885, "b": 14.973, "c": 7.797}, "sites": [["Ca", "4a", 0, 0.1365, 0], ["Ca", "4a", 0, 0.36, 0.1692], ["Al", "4a", 0, 0.0625, 0.6313], ["Al", "4a", 0, 0.2523, 0.5516], ["Al", "4a", 0, 0.4399, 0.5264], ["Si", "8b", 0.2132, 0.303, 0.8221], ["Si", "8b", 0.2483, 0.0324, 0.3293]]}}, "values": {"formation_energy_eV_per_atom": -0.174, "energy_above_hull_meV_per_atom": 194, "cohesive_energy_eV_per_atom": 3.91, "band_gap_eV": 0.0, "states_at_fermi_level_per_eV_per_atom": 0.34, "unenhanced_sommerfeld_coefficient_mJ_per_K2_per_mol_of_atoms": 0.8, "density_g_per_cm3": 2.7, "volume_Å3_per_atom": 18.65, "magnetic_order": "none", "dimensions_of_bonding": 3, "is_polar": true, "nearest_neighbours_Å": {"Si–Si": 2.44, "Al–Si": 2.59, "Ca–Al": 3.11, "Ca–Si": 3.13}, "neighbours": {"Ca1": "8 Si at 3.14 to 3.26 Å, 6 Al at 3.15 to 3.38 Å and 3 Ca (1 at 3.48 and 2 at 3.80 Å)", "Ca2": "7 Al at 3.11 to 3.43 Å, 6 Si (2 at 3.13 and 4 at 3.14 Å) and 3 Ca (1 at 3.48 and 2 at 3.80 Å)", "Al1": "6 Si (2 at 2.59, 2 at 2.68 and 2 at 3.17 Å), 1 Al at 2.76 Å and 4 Ca (1 at 3.17, 2 at 3.18 and 1 at 3.38 Å)", "Al2": "4 Si (2 at 2.61 and 2 at 2.64 Å), 2 Al at 2.76 and 2.83 Å and 5 Ca (1 at 3.28, 2 at 3.30 and 2 at 3.43 Å)", "Al3": "4 Si (2 at 2.63 and 2 at 2.69 Å), 1 Al at 2.83 Å and 4 Ca (1 at 3.11, 2 at 3.15 and 1 at 3.21 Å)", "Si1": "2 Si at 2.44 and 2.48 Å, 3 Al (1 at 2.61, 1 at 2.64 and 1 at 3.17 Å) and 4 Ca at 3.13 to 3.16 Å", "Si2": "2 Si at 2.44 and 2.67 Å, 4 Al at 2.59 to 2.69 Å and 3 Ca (2 at 3.14 and 1 at 3.26 Å) [1 more Si at 3.07 Å]"}, "lowest_mixture_of_other_formulas": [{"formula": "CaAl2Si2", "space_group": "P-3m1", "share_of_atoms": 0.833, "formation_energy_eV_per_atom": -0.356, "structure_is_from": "the Materials Project"}, {"formula": "CaSi2", "space_group": "R-3m", "share_of_atoms": 0.167, "formation_energy_eV_per_atom": -0.431, "structure_is_from": "the Materials Project"}], "energy_above_that_mixture_meV_per_atom": 194}, "measured": ["The calculation began from the structure of COD 1562774 (doi:10.1016/j.jssc.2012.11.011).", "Measured: band gap 0 eV (a metal, no gap)."], "notes_on_the_results": {"notes": ["DFT reaches this structure both by itself and after a learned potential has taken the relaxation's first steps. No distortion of lower symmetry was looked for, except any that an order of spins or orbitals brings, so the crystal may be unstable against one.", "No other structure of this formula was found to lie lower.", "No moments survive from a start with parallel spins."]}, "run_times": {"relaxation_and_ground_state": ["The learned potential PET-MAD, first guess at the structure, which DFT may not use (18 atoms): 19 s on 4 vCPUs (AMD EPYC).", "r²SCAN single point, 3 runs (18 atoms): from 18 s (96 k-points, light settings) to 32 s (36 k-points, spin-polarised) on 4 vCPUs (AMD EPYC), summing to 79 s.", "r²SCAN single point, 2 runs (18 atoms): 14 s (96 k-points, spin-polarised, light settings) and 15 s (300 k-points) on 16 vCPUs (AMD EPYC).", "r²SCAN relaxation, 3 runs (18 atoms): from 15 s (48 k-points, 6 steps) to 29 s (300 k-points, 5 steps) on 16 vCPUs (AMD EPYC), summing to 62 s.", "r²SCAN single point with band energies (18 atoms, 160 k-points, bands at 136 k-points): 27 s on 16 vCPUs (AMD EPYC).", "Together these used 38 vCPU-minutes."]}}